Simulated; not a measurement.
{"formula": "AgMgF3", "space_group": "R-3c", "property": "effective masses", "method": {"name": "r²SCAN without spin–orbit coupling or phonons, as the bare bands' conductivity masses, averaged over each edge's carriers at 300 K", "program": "The DFT code and BoltzTraP2 26.3.1", "known_error": "We have no test on bands as narrow as its holes', whose masses depend strongly on the functional, and whose real carriers often hop as small polarons, while in our tests the electrons' masses of 12 semiconductors were 8% off HSE06's."}, "notes": ["A carrier's mass is the harmonic mean over directions.", "The distance to the next band is the least at one k-point, among the states within 0.1 eV of the edge.", "Coordinates of k are in the reciprocal axes of the conventional cell.", "The remaining notes are on the crystal's structure and ground state.", "r²SCAN puts Cu's and Ag's filled d levels too high, so such a compound's gap is typically 1 to 2 eV too narrow, and can close."], "caution": "The crystal's structure or ground state is in some doubt; see the notes after the results.", "structure": {"cell": {"a": 5.527, "c": 13.507}, "sites": [["Ag", "6a", 0, 0, 0.25], ["Mg", "6b", 0, 0, 0], ["F", "18e", 0.4398, 0, 0.25]], "relaxed_in": "r²SCAN", "starting_structure": "a calculated one from the Materials Project"}, "values": {"electron_mass_mₑ": 0.49, "electron_masses_by_direction_mₑ": {"in the ab plane": 0.48, "along c": 0.51}, "electron_density_of_states_mass_mₑ": 0.49, "effective_density_of_conduction_states_at_300_K_per_cm3": 8.6e+18, "conduction_bottom_at": "Γ", "distance_to_the_next_conduction_band_eV": 3.33, "hole_mass_mₑ": 6.2, "hole_masses_by_direction_mₑ": {"in the ab plane": 4.6, "along c": 21}, "hole_density_of_states_mass_mₑ": 29, "effective_density_of_valence_states_at_300_K_per_cm3": 3.8e+21, "valence_top_at": "near k = (0, 0.52, 0.03)", "distance_to_the_next_valence_band_eV": 0.0}, "ground_state": {"method": "r²SCAN", "program": "dft", "energy_above_hull_meV_per_atom": 0, "magnetic_order": "none"}, "notes_on_the_results": {"notes": ["The remaining notes are on the crystal's structure and ground state.", "Learned potentials relaxed some other structures of this formula and put them higher, and DFT didn't calculate them, so one may still be lower."]}, "run_times": {"this_property": ["r²SCAN single point with band energies, 3 runs (10 atoms, 4×4×4 k-mesh): from 4 s (bands at 49 k-points) to 7 s (bands at 18 k-points) on 4 vCPUs (AMD EPYC), summing to 15 s.", "r²SCAN single point with band energies, 4 runs (10 atoms, 4×4×4 k-mesh): from 6 s (bands at 256 k-points) to 8 s (bands at 290 k-points) on 16 vCPUs (AMD EPYC), summing to 27 s.", "BoltzTraP2, band interpolation and Boltzmann transport (10 atoms, 10 bands, 573 irreducible k-points): 29 s on 4 vCPUs (Intel Xeon).", "Together these used 10 vCPU-minutes."]}}